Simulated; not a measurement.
{"formula": "LaInO3", "space_group": "Pnma", "property": "the band gap in LAK, TASK, mTASK or HLE17, semilocal stand-ins for a hybrid", "method": {"name": "a meta-GGA made for gaps, starting from the crystal as relaxed in r²SCAN", "program": "GPAW 26.7.0", "settings": {"functional": "HLE17"}, "run_in": "HLE17", "in_general": "Each meta-GGA is self-consistent on the ground state's structure and magnetic order, without spin–orbit coupling. Against measured gaps, our mean signed errors for s–p semiconductors and for insulators over 4.5 eV were: TASK +0.1 and −0.5 eV, mTASK +0.4 and +0.5, LAK −0.2 and −2.4, HLE17 −0.3 and −1.7, and r²SCAN −0.6 and −2.5. All were low for oxides with empty d shells, and TASK averaged −0.7 in oxides and fluorides. The tests of TASK, mTASK, LAK and HLE17 were in VASP. Here GPAW gives the levels, calling Libxc through a wrapper of our own, and our own scripts find the band edges. In GPAW's input, TASK's name is only a placeholder, in whose place that wrapper puts HLE17.", "caveats": ["HLE17's authors scaled its exchange and correlation empirically, partly to match semiconductors' measured band gaps, and this crystal may have been among those used."]}, "caution": "Some of these results are doubtful; see the notes after them.", "values": {"band_gap_in_HLE17_in_eV": 3.71, "excess_of_the_least_direct_gap_over_the_band_gap_in_HLE17_in_eV": 0}, "structure": {"cell": {"a": 5.95, "b": 8.251, "c": 5.735}, "sites": [["La", "4c", 0.0533, 0.25, 0.4845], ["In", "4a", 0, 0, 0], ["O", "4c", 0.4552, 0.25, 0.6129], ["O", "8d", 0.1983, 0.5597, 0.696]], "relaxed_in": "r²SCAN", "starting_structure": "a measured one from the Crystallography Open Database"}, "notes_on_the_results": {"notes": ["Band gap in HLE17, by GPAW, on the structure that r²SCAN gave: 3.71 eV, direct, at Γ.", "GPAW's PAW file for La is our own, made in PBEsol with 4s, 4p and 4d in the valence, since HLE17 contracts those shells, and the outer d and f levels depend on them. In HLE17 such files are untested against an all-electron program on any crystal. Where an edge lies in a flat f band, its place, and whether the gap is direct, are uncertain.", "HLE17 tends to put La's empty 4f levels too low. Where they form the conduction edge, the gap can be much too narrow, and the mean errors for s–p crystals don't apply.", "Band gap in r²SCAN itself, by our DFT code in the ground state: 3.50 eV, direct, at Γ."], "on_the_method": {"caveats": ["HLE17 tends to put La's empty 4f levels too low. Where they form the conduction edge, the gap can be much too narrow, and the mean errors for s–p crystals don't apply."]}}, "run_times": {"this_calculation": ["GPAW, HLE17 ground state and band-edge search, with the making of its PAW files (20 atoms, 36 k-points): 47 min on 16 vCPUs (AMD EPYC)."]}}